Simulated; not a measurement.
{"formula": "K3LuGe2O7", "space_group": "P6_3/mmc", "property": "refractive index and optical absorption", "method": {"name": "r²SCAN by independent particles, moved to HSE06's gap, without excitons, local fields, phonons or spin–orbit coupling", "program": "dft", "known_error": "In our tests on 54 crystals with direct gaps over 1.2 eV, it missed the refractive index measured below the gap by 3% on average, while Abbe numbers were about a quarter too high, and absorption near the edge was often only half the measured."}, "notes": ["r²SCAN puts lutetium's filled 4f level too high, so it may form the valence top here or mix into it, where a real crystal's doesn't.", "The remaining notes are on the crystal's structure and ground state.", "The gap in r²SCAN is typically 20 to 30% too narrow, by our tests."], "caution": "Some of these results are doubtful; see the notes after them.", "structure": {"cell": {"a": 5.875, "c": 14.593}, "sites": [["K", "2b", 0, 0, 0.25], ["K", "4f", "1/3", "2/3", 0.5857], ["Lu", "2a", 0, 0, 0], ["Ge", "4f", "1/3", "2/3", 0.1289], ["O", "2c", "1/3", "2/3", 0.25], ["O", "12k", 0.1709, 0.3418, 0.0923]], "relaxed_in": "r²SCAN", "starting_structure": "a guess, made by putting other elements into another crystal's structure, and relaxing or resizing it with learned potentials"}, "values": {"refractive_index_at_long_wavelengths": 1.65, "electronic_permittivity": 2.73, "refractive_index_at_589_nm": 1.67, "birefringence_at_long_wavelengths": 0.001, "birefringence_at_589_nm": 0.002, "abbe_number": 47, "onset_of_direct_absorption_at_1_per_μm_eV": 5.12, "onset_above_band_gap_eV": 0.28, "onset_of_direct_absorption_at_10_per_μm_eV": 6.45, "direct_absorption_at_589_nm_per_μm": 0, "efficiency_of_an_ideal_solar_cell_0.5_μm_thick_by_direct_absorption_percent": 0.0}, "ground_state": {"method": "r²SCAN", "program": "dft", "energy_above_hull_meV_per_atom": 0, "magnetic_order": "none"}, "notes_on_the_results": {"notes": ["Every transition is moved up by 1.02 eV, which makes the least direct gap 4.83 eV, as in HSE06. That is also its band gap.", "The transition across r²SCAN's least direct gap, at Γ, is forbidden or nearly so: its Kane energy 2|p|²/m is under 0.01 eV. The first transition at that point whose mean Kane energy is 1 eV or more lies 0.23 eV higher.", "Some polarisation reaches 1 per μm at 5.09 eV, and at 5.25 eV all of them do, a spread of 0.16 eV. By axis, it is first reached at 5.09 eV across c and 5.25 eV along c.", "Up to 12 eV, the mean ε₂, smoothed by 0.1 eV, has peaks of 1.6 at 7.6 eV, 3.7 at 8.9 eV and 2.3 at 11.4 eV.", "Spin–orbit coupling, which is left out, narrows the band gap by 0.07 eV, and may move the onsets by as much.", "The onsets share the error of HSE06's gap. In our tests on crystals other than halides to which it gave 4 to 6 eV, HSE06 missed 14 measured band gaps by 0.4 eV on average, nearly always too narrow, and 28 edges of absorption by as much, either way."]}, "run_times": {"this_property": ["HSE06 single point with band energies (26 atoms, 32 k-points, bands at 2 k-points): 21 s on 16 vCPUs (AMD EPYC).", "r²SCAN single point with independent-particle optics (26 atoms, 50 k-points, 220 bands, k·p interpolation between the k-points): 2.0 min on 4 vCPUs (Intel Xeon).", "r²SCAN single point with independent-particle optics (26 atoms, 50 k-points, 1 k-point for the optics, 59 empty bands): 45 s on 4 vCPUs (Intel Xeon).", "Together these used 17 vCPU-minutes."]}}